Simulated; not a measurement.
{"guest": "P", "face": "TiSi(210)", "about": "P on the face and between the atoms under it. That bears on whether it gathers at the face of a growing film of TiSi, or is buried in it. The face was cut from the crystal with a = 6.52, b = 3.63, c = 4.99 Å, with Si and Ti outermost.", "coverage": "1 P atom in the cell, or 1.0 on each nm²", "method": "Plane-wave PAW DFT in VASP 6.6.1, with its usual datasets at 450 eV. rev-vdW-DF2 made the structures, from the proposals of the learned potential PET-MAD. RPBE, BEEF-vdW and r²SCAN+rVV10 are single points on those, with all lengths scaled to each one's own lattice. The face is an ideal one, in a small cell with no other defect, and energies are electronic unless they say otherwise. The slab is Ti40Si40, 10.6 Å thick with its lowest 24 atoms held, in a cell of 0.97 nm² by 24 Å. Its k-mesh is 2×2 shifted for structures and 3×4 shifted for energies, which are extrapolated from a Gaussian smearing of 0.2 eV, and have a dipole correction. The slab's runs have no spin, and each state was tested for a magnet from one start in rev-vdW-DF2. Against rev-vdW-DF2's, lengths are +1.0% in RPBE, +0.1% in BEEF-vdW, -0.2% in r²SCAN+rVV10. A depth is measured from the surface that a ball of radius 4 Å traces as it rolls over the film's nuclei. An atom is on the face where that is negative, shallow down to 2.15 Å, and deep from there to 4.3 Å.", "search": "PET-MAD relaxed 224 starts of the atom, on the face and under it, and found 13 minima that leave the other atoms on their sites. DFT relaxed the lowest few of each zone, and also started in up to three shallow holes where PET-MAD has no minimum. A zone's state is the lowest that ended there. Any structure in which whole planes of the film had slid was set aside, even if lower, since these values are for the unfaulted film. PET-MAD then tried 36 bands between near minima, and 48 pushes of the atom. A top is the highest saddle that DFT converged on the lowest route that was found between two states, and was followed down on both sides. A route may begin at any site on the face whose depth is less than −0.8 Å, since moves along the face are taken to be easier. A lower state or route may exist, and a hop this near the face needn't have the bulk's barrier. Last, as a test, each buried state with a film atom over 0.6 Å off its clean site was shaken at random, by about 0.08 Å an atom, and relaxed again. One such shake can miss an unstable state.", "known_errors": ["Our check against measurements, mostly quoted ones, had only lone atoms in pure metals, with no halogen and only two on a lattice site. It added the interstitials' zero-point energies. For the deepest H's energy against the enthalpy of solution in the bulk, in 14 cases (H), rev-vdW-DF2 was off by a mean 0.11 eV (24% of their mean size), and by 21% in the changes between them, which met our mark. The first figure is 42% in RPBE, 52% in BEEF-vdW and 23% in r²SCAN+rVV10. For the face's state against the deepest, beside the enthalpy of segregation, in 15 cases (C, S, Si and H), rev-vdW-DF2 was off by a mean 0.29 eV (23% of their mean size), and by 56% in the changes between them, which missed our mark. The first figure is 25% in RPBE, 25% in BEEF-vdW and 30% in r²SCAN+rVV10. Those on a lattice site were off by 0.70 eV (50%) and 0.75 eV (79%), against measurements that we had marked beforehand as weak.", "For the barriers against measured ones, most of which are of diffusion in the bulk and were set beside the inner hop's, in 15 cases (C, H, N and O), rev-vdW-DF2 was off by a mean 0.24 eV (18% of their mean size), and by 34% in the changes between them, which missed our mark. The first figure is 17% in RPBE, 19% in BEEF-vdW and 19% in r²SCAN+rVV10.", "In random samples, the differences between a case's states and tops moved by a mean 0.01 eV (1% of their mean size) and at most 0.10 eV, in 174 cases, with two more k-points each way in rev-vdW-DF2. Lone atoms' formation energies then moved by a mean 0.01 eV (1% of their mean size) and at most 0.14 eV, in 171 cases. The Bader charges' grid wasn't tested.", "Our DFT code, a second code with its own datasets, differed on the energies between states and tops by a mean 0.02 eV (1% of their mean size) and at most 0.14 eV, in 122 cases, and in r²SCAN+rVV10 by a mean 0.02 eV (1% of their mean size) and at most 0.15 eV, in 122 cases. It didn't repeat the formation energies.", "On lattice sites, a larger slab moved those differences in rev-vdW-DF2 by a mean 0.11 eV (13% of their mean size) and at most 0.53 eV, in 18 cases, and the formation energies by a mean 0.09 eV (5% of their mean size) and at most 0.59 eV, in 20 cases.", "Between the atoms, a larger slab moved those differences in rev-vdW-DF2 by a mean 0.08 eV (4% of their mean size) and at most 0.37 eV, in 9 cases, and the formation energies by a mean 0.05 eV (4% of their mean size) and at most 0.20 eV, in 9 cases.", "With three times the starts, on the same potential, 1 of 119 states and 1 of 15 tops were new or over 0.05 eV lower."], "states": {"on the face": {"formation_energy_eV": {"from": "PH3 less 3/2 H2, in the gas", "rev-vdW-DF2": -1.1, "RPBE": -0.69, "BEEF-vdW": -0.97, "r²SCAN+rVV10": -0.99, "range": "0.41 eV, 44% of their mean size", "signs": "agree"}, "in_rev-vdW-DF2": {"depth_Å": -2.03, "height_over_the_clean_face's_outermost_atoms_Å": 1.2, "nearest_neighbours_Å": {"Si": [2.3], "Ti": [2.4, 2.46]}, "bader_charge_e": -0.93, "largest_move_of_a_film_atom_Å": 0.11, "strain_energy_of_the_film_without_its_guests_on_the_structures_mesh_eV": 0.09, "wavenumbers_cm-1": "155 223 325", "it_and_its_neighbours_Å": "P 0.00 0.00 1.20; Si 0.52 1.93 0.06; Ti -1.71 0.59 -0.37; Ti 1.24 -0.73 -0.79"}}, "shallow": {"formation_energy_eV": {"from": "PH3 less 3/2 H2, in the gas", "rev-vdW-DF2": 1.6, "RPBE": 2.05, "BEEF-vdW": 1.84, "r²SCAN+rVV10": 1.91, "range": "0.45 eV, 24% of their mean size", "signs": "agree"}, "energy_over_that_on_the_face_eV": {"rev-vdW-DF2": 2.7, "RPBE": 2.74, "BEEF-vdW": 2.81, "r²SCAN+rVV10": 2.9, "range": "0.20 eV, 7% of their mean size", "signs": "agree"}, "in_rev-vdW-DF2": {"depth_Å": 0.81, "height_over_the_clean_face's_outermost_atoms_Å": -1.39, "nearest_neighbours_Å": {"Ti": [2.22, 2.3, 2.31, 2.39], "Si": [2.33, 2.37, 2.63]}, "bader_charge_e": -1.44, "largest_move_of_a_film_atom_Å": 0.7, "strain_energy_of_the_film_without_its_guests_on_the_structures_mesh_eV": 1.79, "wavenumbers_cm-1": "281 362 439", "it_and_its_neighbours_Å": "P 0.00 0.00 -1.39; Ti 1.43 0.61 0.20; Ti -2.20 0.36 -0.83; Ti -0.37 -1.78 -2.81; Si 2.01 -0.47 -2.47; Si -0.47 -1.73 0.15; Ti 0.31 1.50 -3.23; Si -0.44 2.43 -0.47"}}, "deep": {"formation_energy_eV": {"from": "PH3 less 3/2 H2, in the gas", "rev-vdW-DF2": 2.01, "RPBE": 2.44, "BEEF-vdW": 2.23, "r²SCAN+rVV10": 2.34, "range": "0.43 eV, 19% of their mean size", "signs": "agree"}, "energy_over_that_on_the_face_eV": {"rev-vdW-DF2": 3.11, "RPBE": 3.13, "BEEF-vdW": 3.2, "r²SCAN+rVV10": 3.33, "range": "0.22 eV, 7% of their mean size", "signs": "agree"}, "in_rev-vdW-DF2": {"depth_Å": 3.46, "height_over_the_clean_face's_outermost_atoms_Å": -4.04, "nearest_neighbours_Å": {"Ti": [2.29, 2.29, 2.33, 2.34], "Si": [2.39, 2.42, 2.42, 2.51]}, "bader_charge_e": -1.47, "largest_move_of_a_film_atom_Å": 0.39, "strain_energy_of_the_film_without_its_guests_on_the_structures_mesh_eV": 1.41, "wavenumbers_cm-1": "275 367 400", "it_and_its_neighbours_Å": "P 0.00 0.00 -4.04; Ti 1.44 0.41 -2.31; Ti -0.16 -1.92 -5.28; Ti 0.63 1.48 -5.73; Ti -2.06 0.10 -2.93; Si -0.31 2.25 -3.28; Si 2.19 -0.51 -4.92; Si -0.22 -1.82 -2.45; Si -1.81 0.29 -5.75"}}}, "barriers": {"rates": "By transition-state theory for one atom, at kT/h over the highest in free energy of the top and the two states, with no tunnelling or count of equivalent paths. Only that atom vibrates, harmonically and as in rev-vdW-DF2, with modes under 50 cm⁻¹ raised to that. At a top it has the two modes across its own motion.", "°C": [200, 300, 400], "from the face to the shallow state": {"route": "PET-MAD's route has 2 saddles, of which DFT tried the highest 1. DFT tried the tops of 3 routes.", "inward": {"barrier_eV": {"rev-vdW-DF2": 2.86, "RPBE": 2.9, "BEEF-vdW": 2.98, "r²SCAN+rVV10": 3.11, "range": "0.25 eV, 8% of their mean size"}, "rev-vdW-DF2_zero_point_change_to_the_top_eV": 0.0, "rev-vdW-DF2_prefactor_at_300_°C_per_s": "2.6e+12", "log10_rate_constant_per_s": {"rev-vdW-DF2": [-18.1, -12.8, -9.0], "RPBE": [-18.5, -13.1, -9.3], "BEEF-vdW": [-19.3, -13.8, -9.9], "r²SCAN+rVV10": [-20.7, -14.9, -10.8], "range": [2.6, 2.1, 1.8]}}, "outward": {"no_single_barrier_or_rate": "On PET-MAD the route passes a minimum 2.2 eV under this state, at a depth of 1.3 Å, from which it has to climb 1.6 eV. If it is that deep, it would hold the atom, and the top's height wouldn't give the time that this way takes.", "top_over_this_state_eV": {"rev-vdW-DF2": 0.16, "RPBE": 0.16, "BEEF-vdW": 0.17, "r²SCAN+rVV10": 0.21, "range": "0.05 eV, 29% of their mean size"}}, "top_in_rev-vdW-DF2": {"depth_Å": 0.94, "height_over_the_clean_face's_outermost_atoms_Å": -1.59, "nearest_neighbours_Å": {"Ti": [2.26, 2.28, 2.33, 2.34], "Si": [2.47, 2.49, 2.54, 2.57]}, "bader_charge_e": -1.32, "largest_move_of_a_film_atom_Å": 0.46, "strain_energy_of_the_film_without_its_guests_on_the_structures_mesh_eV": 1.62, "wavenumbers_cm-1": "351 373", "it_and_its_neighbours_Å": "P 0.00 0.00 -1.59; Ti 1.59 0.38 -0.03; Ti -2.06 0.11 -0.63; Ti 0.71 1.33 -3.36; Ti -0.11 -2.01 -2.79; Si -1.75 0.21 -3.33; Si 2.23 -0.67 -2.48; Si -0.25 -1.87 0.11; Si -0.24 2.25 -0.38"}, "minima_on_its_two_sides_in_rev-vdW-DF2": {"outer": {"is": "with one of the film's atoms moved by over 1.5 Å", "depth_Å": 1.27, "eV_against_the_top_on_the_structures_mesh": -2.42}, "inner": {"is": "shallow", "depth_Å": 0.81, "eV_against_the_top_on_the_structures_mesh": -0.14}}}, "from the shallow state to the deep state": {"route": "PET-MAD's route has 6 saddles, of which DFT tried the highest 2. DFT tried the tops of 2 routes.", "inward": {"no_single_barrier_or_rate": "In rev-vdW-DF2 on the structures' mesh, the route passes a minimum 2.66 eV under this state, at a depth of -2.1 Å, from which it has to climb 3.82 eV. That minimum would hold the atom, and the top's height wouldn't give the time that this way takes.", "top_over_this_state_eV": {"rev-vdW-DF2": 1.19, "RPBE": 1.17, "BEEF-vdW": 1.23, "r²SCAN+rVV10": 1.33, "range": "0.16 eV, 13% of their mean size"}}, "outward": {"no_single_barrier_or_rate": "In rev-vdW-DF2 on the structures' mesh, the route passes a minimum 2.65 eV under this state, at a depth of 2.3 Å, from which it has to climb 2.95 eV. That minimum would hold the atom, and the top's height wouldn't give the time that this way takes.", "top_over_this_state_eV": {"rev-vdW-DF2": 0.78, "RPBE": 0.77, "BEEF-vdW": 0.84, "r²SCAN+rVV10": 0.9, "range": "0.13 eV, 16% of their mean size"}}, "top_in_rev-vdW-DF2": {"depth_Å": 3.19, "height_over_the_clean_face's_outermost_atoms_Å": -3.69, "nearest_neighbours_Å": {"Ti": [2.23, 2.25, 2.31, 2.61], "Si": [2.39, 2.54]}, "bader_charge_e": -1.27, "largest_move_of_a_film_atom_Å": 1.11, "strain_energy_of_the_film_without_its_guests_on_the_structures_mesh_eV": 3.31, "wavenumbers_cm-1": "359 469", "it_and_its_neighbours_Å": "P 0.00 0.00 -3.69; Ti 1.46 0.98 -2.32; Ti -0.31 -1.50 -5.34; Ti -2.16 0.64 -3.15; Si 2.05 -0.08 -4.92; Si 1.76 -1.78 -3.21; Ti 0.35 1.76 -5.57"}, "minima_on_its_two_sides_in_rev-vdW-DF2": {"outer": {"is": "with one of the film's atoms moved by over 1.5 Å", "depth_Å": 2.35, "eV_against_the_top_on_the_structures_mesh": -3.43}, "inner": {"is": "deep", "depth_Å": 3.46, "eV_against_the_top_on_the_structures_mesh": -0.78}}}}, "doubts": ["Some of these results are doubtful; see the notes after them."], "notes_on_the_results": {"doubts": ["The shallow state isn't the lowest that was found. A structure with one of the film's atoms moved by over 1.5 Å lies 2.29 eV lower, in rev-vdW-DF2 on the structures' mesh, and such structures weren't sought for themselves.", "The deep state isn't the lowest that was found. A structure with one of the film's atoms moved by over 1.5 Å lies 2.65 eV lower, in rev-vdW-DF2 on the structures' mesh, and such structures weren't sought for themselves.", "The top before the shallow state may be too high, as another route couldn't be settled in DFT. Its proposed saddle didn't converge."]}, "run_times": ["rev-vdW-DF2 single points on a crystal at several volumes in VASP (8 atoms): 549 s on 16 vCPUs (Intel Xeon).", "RPBE single points on a crystal at several volumes in VASP (8 atoms): 211 s on 16 vCPUs (Intel Xeon).", "BEEF-vdW single points on a crystal at several volumes in VASP (8 atoms): 566 s on 16 vCPUs (Intel Xeon).", "r²SCAN+rVV10 single points on a crystal at several volumes in VASP (8 atoms): 863 s on 16 vCPUs (AMD EPYC).", "a search with the learned potential PET-MAD, 6 runs (80 to 81 atoms): 27 to 2,573 s each on 16 vCPUs (AMD EPYC).", "rev-vdW-DF2 relaxation of a slab in VASP, with the learned potential PET-MAD choosing the steps, 17 runs (80 to 81 atoms): 564 to 5,842 s each on 16 vCPUs (AMD EPYC, Intel Xeon).", "rev-vdW-DF2 single point on a slab in VASP, with Bader's charges by critic2, 8 runs (80 to 81 atoms): 1,369 to 4,116 s each on 16 vCPUs (AMD EPYC, Intel Xeon).", "RPBE, BEEF-vdW and r²SCAN+rVV10 single points on a slab in VASP, 6 runs (80 to 81 atoms): 4,192 to 11,669 s each on 16 vCPUs (AMD EPYC, Intel Xeon).", "rev-vdW-DF2 test for spin in VASP (80 atoms): 1,394 s on 16 vCPUs (AMD EPYC).", "rev-vdW-DF2 test for spin, force constants of a guest, and single point without it in VASP, 5 runs (81 atoms): 2,896 to 8,343 s each on 16 vCPUs (AMD EPYC, Intel Xeon).", "rev-vdW-DF2 search for a saddle in VASP, with the learned potential PET-MAD choosing the steps, 9 runs (81 atoms): 1,295 to 3,009 s each on 16 vCPUs (AMD EPYC, Intel Xeon).", "rev-vdW-DF2 relaxations from a saddle's two sides in VASP, with the learned potential PET-MAD choosing the steps, 3 runs (81 atoms): 3,029 to 4,403 s each on 16 vCPUs (AMD EPYC).", "rev-vdW-DF2 relaxation of a molecule, and its single points in four functionals, in VASP, 2 runs (2 to 4 atoms): 132 to 197 s each on 16 vCPUs (AMD EPYC)."]}